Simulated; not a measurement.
{"formula": "BaSrZnN2", "space_group": "I4mm", "property": "band gap under pressure", "method": {"name": "r²SCAN, from cells of slightly less and more volume with the shape and atoms relaxed, at 0 K", "program": "dft", "known_error": "In our tests of r²SCAN on nine mostly stiff crystals without moments, the gap's dE/d ln V was on average 1.0 eV from the measured one and its dE/dP 7 meV per GPa, though a soft crystal's error per GPa can be many times that."}, "caution": "Some of these results are doubtful; see the notes after them.", "structure": {"cell": {"a": 4.03, "c": 12.841}, "sites": [["Ba", "2a", 0, 0, 0], ["Sr", "2a", 0, 0, 0.3144], ["Zn", "2a", 0, 0, 0.6547], ["N", "2a", 0, 0, 0.5131], ["N", "2a", 0, 0, 0.7963]], "relaxed_in": "r²SCAN", "starting_structure": "a calculated one from the Open Quantum Materials Database"}, "values": {"gap_slope_with_pressure_meV_per_GPa": -30.2, "gap_slope_with_log_volume_eV": 1.89, "least_direct_gap_slope_with_log_volume_eV": null, "hydrostatic_bulk_modulus_GPa": 62.4}, "ground_state": {"method": "r²SCAN", "program": "dft", "energy_above_hull_meV_per_atom": 33, "band_gap_eV": 0.96, "magnetic_order": "none"}, "notes_on_the_results": {"notes": ["With 2% less and more volume (steps of 0.02 in ln V), and the shape and atoms relaxed, the pressure changes by +1.31 and −1.19 GPa, which is a bulk modulus of 62.4 GPa. Each 1% of volume changes a by 0.41% and c by 0.19%.", "The r²SCAN gap changes by −36 meV when squeezed and by +39 meV when stretched, so dE/d ln V is 1.89 eV and dE/dP is −30.2 meV per GPa.", "The least direct gap changes by −70 meV when squeezed and by +14 meV when stretched. Those make no single slope. The squeezed side alone gives a dE/d ln V of 3.50 eV and the stretched side 0.69, and neither counts as a result.", "The remaining notes are on the crystal's structure and ground state.", "At its size, the gap in r²SCAN is typically 20 to 40% too narrow, by our tests, and can be under half the real one."]}, "run_times": {"this_property": ["r²SCAN relaxation in a fixed cell, 5 runs (5 atoms, 400 k-points): from 13 s (2 steps) to 24 s (5 steps) on 4 vCPUs (AMD EPYC), summing to 92 s.", "r²SCAN single point with band energies, 3 runs (5 atoms, 243 k-points, bands at 39 k-points): 9 to 11 s each on 4 vCPUs (AMD EPYC), summing to 29 s.", "Together these used 8.1 vCPU-minutes."]}}